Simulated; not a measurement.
{"formula": "Ce2NiB10", "space_group": "Pbam", "property": "magnetic ordering temperature, exchange couplings and magnons", "method": {"name": "r²SCAN linear response, with a classical Monte Carlo", "program": "The DFT code and UppASD 6.0.2"}, "notes": ["The spins are turned slightly, with all the electrons free to relax, and the energy is mapped on E = −Σ J e·e over pairs of unit vectors, so a positive J favours parallel spins.", "The response is on a k-mesh of 490 points, with 272 empty bands and a smearing of 0.1 eV.", "The Curie–Weiss temperature is much rougher than an ordering temperature, and can have the wrong sign where couplings compete.", "The remaining notes are on the crystal's structure and ground state.", "r²SCAN leaves the 4f electron of trivalent Ce at the Fermi level, which can make an insulator a metal. A partly filled 4f shell has several states in r²SCAN, and a calculation can end in one that is up to 0.1 eV per atom above the lowest.", "r²SCAN can give a metal moments that are too large, or that the real one lacks, and can choose the wrong order."], "caution": "Some of these results are doubtful; see the notes after them.", "structure": {"cell": {"a": 5.604, "b": 11.15, "c": 4.168}, "sites": [["Ce", "4g", 0.1866, 0.3622, 0], ["Ni", "2b", 0, 0, 0.5], ["B", "4h", 0.031, 0.187, 0.5], ["B", "4h", 0.1266, 0.5407, 0.5], ["B", "4h", 0.1579, 0.6977, 0.5], ["B", "8i", 0.1993, 0.1135, 0.1996]], "relaxed_in": "r²SCAN", "starting_structure": "a measured one from the Crystallography Open Database"}, "values": {"curie_temperature_K": null}, "ground_state": {"method": "r²SCAN", "program": "dft", "energy_above_hull_meV_per_atom": 0, "magnetic_order": "ferromagnetic"}, "notes_on_the_results": {"notes": ["Because of the f moments of Ce, none of the figures below is given as a value.", "In this calculation it is a metal. Its spins are Ce 0.65 μB, with what they induce around them. Spin–orbit coupling is left out, and the functional describes the f moments of Ce badly, so what follows may be far from the truth.", "The chief couplings in meV, each with the first atom's number of such neighbours: Ce–Ce −0.68 (1 at 3.72 Å), +0.32 (2 at 3.76 Å), +7.54 (2 at 4.17 Å), +1.34 (2 at 5.59 Å), −1.39 (2 at 5.61 Å), +0.77 (4 at 5.61 Å), −0.25 (2 at 5.61 Å), +0.96 (2 at 6.26 Å). They are chosen by strength, number and nearness, and the strongest left out is Ce–Ce −0.49 (1 at 4.67 Å).", "All of one atom's couplings add up to: Ce +17.2 meV. The model fades them out between 7 and 14 Å, and each sum is of the faded ones, though the chief couplings are given whole.", "Cooled in UppASD, the model ends in a spiral with a period of about 15 Å, 2.2 meV per spin below this order. That gain is 20.1% of the cooled state's energy. In that state the Ce–Ce pairs at 5.59 Å that are parallel in this order have a mean cosine of +0.43, and the Ce–Ce pairs at 5.61 Å that are parallel in this order have a mean cosine of +0.26.", "In a classical Monte Carlo (UppASD) the cooled state orders at 49 K, against 83 K in mean field. That state isn't the collinear order that was calculated. Couplings from small turns may not hold so far from the calculated order, so they suggest only that turning some spins would lower it. Moments this small change their size as they turn, which the model leaves out, so the temperatures may be wrong by a factor of two or more. The Curie–Weiss temperature is +67 K."]}, "run_times": {"this_property": ["r²SCAN single point (26 atoms, 60 k-points, spin-polarised, light settings): 4.2 min on 4 vCPUs (AMD EPYC).", "r²SCAN single point with exchange couplings (26 atoms, 490 k-points, spin-polarised): 63 min on 32 vCPUs (AMD EPYC).", "UppASD, classical Heisenberg Monte Carlo temperature scan with the model's ground state (4 spins and 366 couplings per cell, supercells of some thousands of spins): 70 s on 16 vCPUs (AMD EPYC).", "Together these used 34 vCPU-hours."]}}